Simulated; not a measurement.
{"formula": "TiNi7", "space_group": "Fm-3m", "property": "plasma frequency and Fermi velocity", "method": {"name": "r²SCAN", "program": "The DFT code and BoltzTraP2 26.3.1", "known_error": "In our tests on 28 metals, its plasma frequencies missed the measured ones by 13% in the median and were mostly too high, most of all in the magnets Fe and FeSn, at 1.7 and 2.6 times the measured."}, "notes": ["BoltzTraP2 interpolated the bands from 84 irreducible k-points. The sums over the Fermi surface are at 300 K, without spin–orbit coupling. The plasma frequency is Drude's, unscreened. All electrons are taken to have one mean free path λ, which isn't calculated. Correlations that make electrons heavier are left out.", "These are the figures of the magnetic order that is given, and can change much with that order.", "The remaining notes are on the crystal's structure and ground state.", "r²SCAN can give a metal moments that are too large, or that the real one lacks, and can choose the wrong order."], "structure": {"cell": {"a": 7.057}, "sites": [["Ti", "4a", 0, 0, 0], ["Ni", "4b", 0.5, 0.5, 0.5], ["Ni", "24d", 0, 0.25, 0.25]], "relaxed_in": "r²SCAN", "starting_structure": "a calculated one from the Alexandria database"}, "values": {"plasma_frequency_eV": 3.43, "rms_fermi_velocity_1e5_m_per_s": 2.16, "resistivity_times_mean_free_path_1e-16_ohm_m2": 10.9, "spin_polarisation_of_current_percent": 2}, "ground_state": {"method": "r²SCAN", "program": "dft", "energy_above_hull_meV_per_atom": 79, "magnetic_order": "ferromagnetic"}, "notes_on_the_results": {"notes": ["The mean plasma frequency is 2.45 eV for the majority spin and 2.40 eV for the minority spin, which add in squares. In these sums the two spins have 0.11 and 0.96 states per eV and atom, with root-mean-square velocities of 4.89 and 1.59 × 10⁵ m/s. With one relaxation time, the current's spin polarisation is 2%, in favour of the majority spin."]}, "run_times": {"this_property": ["r²SCAN single point with band energies, 2 runs (8 atoms, 1,024 k-points, spin-polarised): 30 s (bands at 45 k-points) and 36 s (bands at 84 k-points) on 4 vCPUs (Intel Xeon).", "r²SCAN single point with band energies (8 atoms, 1,024 k-points, bands at 320 k-points, spin-polarised): 17 s on 16 vCPUs (Intel Xeon).", "BoltzTraP2, band interpolation and Boltzmann transport, 2 runs (8 atoms, 19 bands): 8 s (45 irreducible k-points) and 11 s (84 irreducible k-points) on 4 vCPUs (AMD EPYC).", "Together these used 10 vCPU-minutes."]}}